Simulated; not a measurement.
{"formula": "CsRb2ZnH5", "space_group": "I4/mcm", "property": "spin–orbit splittings at the band edges", "method": {"name": "r²SCAN with spin–orbit coupling", "program": "dft", "known_error": "In our tests on 11 semiconductors with no atom heavier than tellurium, r²SCAN's split-off energies were typically 5% under the measured ones (in Carrier and Wei, arXiv:cond-mat/0403409), while its gaps are usually too narrow, and its spin splittings have had only one test against measurement (Sakano et al., arXiv:1205.3005)."}, "notes": ["The bands, and so the gap, were made self-consistent with spin–orbit coupling, with no atom moved.", "The crystal has an inversion, which with time reversal keeps every level twofold, so no band's spins are split.", "The remaining notes are on the crystal's structure and ground state.", "The gap in r²SCAN is typically 20 to 30% too narrow, by our tests."], "values": {"r²SCAN_gap_without_the_coupling_eV": 3.28, "r²SCAN_gap_with_the_coupling_eV": 3.27, "valence_top_at": "Γ", "conduction_bottom_at": "Γ", "valence_spin_splitting_meV": 0, "valence_spin_splitting_coefficient_α_eV_Å": 0, "conduction_spin_splitting_meV": 0, "conduction_spin_splitting_coefficient_α_eV_Å": 0}, "structure": {"cell": {"a": 7.938, "c": 11.892}, "sites": [["Cs", "4a", 0, 0, 0.25], ["Rb", "8h", 0.1782, 0.6782, 0], ["Zn", "4b", 0, 0.5, 0.25], ["H", "4c", 0, 0, 0], ["H", "16l", 0.1179, 0.6179, 0.3337]], "relaxed_in": "r²SCAN", "starting_structure": "a calculated one from the Alexandria database"}, "ground_state": {"method": "r²SCAN", "program": "dft", "energy_above_hull_meV_per_atom": 2, "magnetic_order": "none"}, "notes_on_the_results": {"notes": ["Without the coupling, the conduction edge at Γ has three levels within 96 meV. With it, the second pair of levels there lies 78 meV higher than the first, and the third 113 meV higher. The closest fit to one threefold level has a split-off energy of 45 meV. That doesn't count as a value, since the fit misses one of the levels by 7.7 meV.", "Without the coupling, the valence edge isn't a threefold level that lies clear of the other bands, so it gets no split-off energy."]}, "run_times": {"this_property": ["r²SCAN+SOC single point with band energies (18 atoms, 3×3×3 k-mesh, with a search for the band edges over many further k-points): 17 s on 16 vCPUs (Intel Xeon)."]}}